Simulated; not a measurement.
{"formula": "V3Rh3Pd2", "space_group": "Immm", "property": "Bader charges", "method": {"name": "r²SCAN, with Bader's analysis of the density", "program": "our DFT code", "known_error": "In our tests on over 100 crystals, our DFT code's and VASP's mean charges of an element differed by 0.01 e in the median, and by about 0.3 e at most, in perchlorates, where our DFT code's match a calculation with all the electrons."}, "notes": ["Sites are numbered by element in the order of the structure's list, and are given only where an element's atoms differ by 0.05 e or more.", "A Bader charge is not an oxidation state: in a salt it's usually smaller, and in an alloy it also counts how the atoms share the space.", "Our own script averages the atoms' charges, and gives any maximum of the density on a bond between two like atoms of a non-metal or metalloid to those atoms.", "Electrons between the atoms, as in an electride, count as an atom's unless the density has a maximum there."], "caution": "The crystal's structure or ground state is in some doubt; see the notes after the results.", "values": {"mean_charges_e": {"V": 1.1, "Rh": -0.8, "Pd": -0.46}, "charges_of_unlike_sites_e": {"V1": 1.04, "V2": 1.14, "Rh1": -0.93, "Rh2": -0.73}, "mean_basin_volumes_Å3": {"V": 9.9, "Rh": 16.6, "Pd": 15.6}}, "structure": {"cell": {"a": 3.686, "b": 3.849, "c": 15.583}, "sites": [["V", "2a", 0, 0, 0], ["V", "4j", 0.5, 0, 0.3775], ["Rh", "2c", 0.5, 0.5, 0], ["Rh", "4j", 0.5, 0, 0.1204], ["Pd", "4i", 0, 0, 0.2534]], "relaxed_in": "r²SCAN", "starting_structure": "a calculated one from the Alexandria database"}, "ground_state": {"method": "r²SCAN", "program": "our DFT code", "energy_above_hull_meV_per_atom": 51, "magnetic_order": "antiferromagnetic"}, "notes_on_the_results": {"notes": ["The remaining notes are on the crystal's structure and ground state.", "Only some starts reach its moments, and DFT often gives such a metal moments that the real one lacks, so this one's may not be real."]}, "run_times": {"this_property": ["Our DFT code, r²SCAN single point with Bader charges (16 atoms, 400 k-points, spin-polarised): 85 s on 16 vCPUs (AMD EPYC)."]}}